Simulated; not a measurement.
{"formula": "SmFe3(BO3)4", "space_group": "R32", "property": "infrared spectrum", "method": {"name": "r²SCAN+U (U = 2.5 eV on Fe), from the harmonic vibrations at Γ and the Born charges, with those charges from Berry phases, and with the electronic permittivity in HSE06", "program": "our DFT code", "known_error": "In our tests of r²SCAN on 200 measured infrared and Raman lines of 41 crystals, half of the frequencies were within 1.6% and nine in ten within 7%, soft ones worst, but no intensity was compared with a measurement; none of those tests used our PAW files with 4f in the core or was on a magnet."}, "notes": ["In our tests HSE06's electronic permittivity was 5% below the measured one in MnO, and 7 to 25% below PBEsol+U's in four oxides.", "By symmetry, the optical modes are 7A1, seen in Raman spectra alone; 12A2, seen in infrared spectra alone; and 19E, seen in both Raman and infrared spectra.", "Only a few kinds of bond are examined in naming a mode's motion, so it may also stretch others.", "The lines are at their harmonic, transverse frequencies. Stability away from Γ wasn't calculated. Intensities are areas, averaged over directions and for a mole of the formula as it's written. A relative one has the largest as 100, and is null where symmetry forbids the line. Brackets give the direction of the field that is absorbed. Only the main shares of the kinetic energy are given.", "The remaining notes are on the crystal's structure and ground state.", "Sm is calculated as trivalent, with its 4f electrons held in the core, so their moment and levels are left out. Its PAW file is pslibrary's, regenerated with an added f projector that was set by agreement with VASP.", "Sm's empty 4f level may really lie below the conduction band, and narrow the gap.", "In our tests on oxides, the gap in r²SCAN with a U missed measured ones by 0.5 eV on average, and was about as often too wide as too narrow.", "r²SCAN+U can choose the wrong magnetic order, or give one to a crystal that really has none."], "caution": "The crystal's structure or ground state is in some doubt; see the notes after the results.", "values": {"infrared_active_lines": 31, "strongest_line_cm-1": 1211, "its_intensity_km_per_mol": 7806, "total_intensity_km_per_mol": 22334, "highest_polar_longitudinal_frequency_cm-1": 1427, "lines": [{"frequency_cm-1": 34, "symmetry": "A2 (∥ c)", "relative_intensity": 1, "raman_active": false, "kinetic_energy": "O 44%, Sm 42%"}, {"frequency_cm-1": 86, "symmetry": "E (⊥ c)", "relative_intensity": 2, "raman_active": true, "kinetic_energy": "Sm 55%, O 26%, Fe 17%"}, {"frequency_cm-1": 157, "symmetry": "E (⊥ c)", "relative_intensity": 0, "raman_active": true, "kinetic_energy": "Fe 50%, O 40%"}, {"frequency_cm-1": 158, "symmetry": "A2 (∥ c)", "relative_intensity": 2, "raman_active": false, "kinetic_energy": "O 51%, Fe 44%"}, {"frequency_cm-1": 177, "symmetry": "A1", "relative_intensity": null, "raman_active": true, "kinetic_energy": "Fe 56%, O 34%"}, {"frequency_cm-1": 191, "symmetry": "E (⊥ c)", "relative_intensity": 1, "raman_active": true, "kinetic_energy": "O 71%, Fe 18%"}, {"frequency_cm-1": 193, "symmetry": "A2 (∥ c)", "relative_intensity": 1, "raman_active": false, "kinetic_energy": "O 48%, Fe 35%"}, {"frequency_cm-1": 198, "symmetry": "A2 (∥ c)", "relative_intensity": 0, "raman_active": false, "kinetic_energy": "O 83%", "motion": "turns BO₃ groups"}, {"frequency_cm-1": 231, "symmetry": "E (⊥ c)", "relative_intensity": 0, "raman_active": true, "kinetic_energy": "O 54%, Fe 38%"}, {"frequency_cm-1": 251, "symmetry": "A2 (∥ c)", "relative_intensity": 5, "raman_active": false, "kinetic_energy": "O 56%, Fe 35%"}, {"frequency_cm-1": 261, "symmetry": "E (⊥ c)", "relative_intensity": 6, "raman_active": true, "kinetic_energy": "O 59%, Fe 34%"}, {"frequency_cm-1": 271, "symmetry": "E (⊥ c)", "relative_intensity": 7, "raman_active": true, "kinetic_energy": "O 59%, Fe 39%"}, {"frequency_cm-1": 291, "symmetry": "A2 (∥ c)", "relative_intensity": 6, "raman_active": false, "kinetic_energy": "O 72%", "motion": "shifts BO₃ groups"}, {"frequency_cm-1": 300, "symmetry": "A1", "relative_intensity": null, "raman_active": true, "kinetic_energy": "O 69%, Fe 30%"}, {"frequency_cm-1": 310, "symmetry": "E (⊥ c)", "relative_intensity": 12, "raman_active": true, "kinetic_energy": "O 82%"}, {"frequency_cm-1": 350, "symmetry": "E (⊥ c)", "relative_intensity": 3, "raman_active": true, "kinetic_energy": "O 81%", "motion": "turns BO₃ groups"}, {"frequency_cm-1": 361, "symmetry": "A2 (∥ c)", "relative_intensity": 6, "raman_active": false, "kinetic_energy": "O 76%", "motion": "stretches Fe–O"}, {"frequency_cm-1": 383, "symmetry": "E (⊥ c)", "relative_intensity": 2, "raman_active": true, "kinetic_energy": "O 67%, Fe 17%, B 16%", "motion": "stretches Fe–O"}, {"frequency_cm-1": 387, "symmetry": "E (⊥ c)", "relative_intensity": 29, "raman_active": true, "kinetic_energy": "O 77%, Fe 18%", "motion": "stretches Fe–O"}, {"frequency_cm-1": 391, "symmetry": "A2 (∥ c)", "relative_intensity": 3, "raman_active": false, "kinetic_energy": "O 72%", "motion": "shifts BO₃ groups"}, {"frequency_cm-1": 437, "symmetry": "E (⊥ c)", "relative_intensity": 0, "raman_active": true, "kinetic_energy": "O 78%, Fe 16%", "motion": "stretches Fe–O"}, {"frequency_cm-1": 470, "symmetry": "A1", "relative_intensity": null, "raman_active": true, "kinetic_energy": "O 80%", "motion": "stretches Fe–O"}, {"frequency_cm-1": 578, "symmetry": "E (⊥ c)", "relative_intensity": 0, "raman_active": true, "kinetic_energy": "O 89%", "motion": "bends BO₃ groups"}, {"frequency_cm-1": 624, "symmetry": "A2 (∥ c)", "relative_intensity": 0, "raman_active": false, "kinetic_energy": "O 87%", "motion": "bends BO₃ groups"}, {"frequency_cm-1": 625, "symmetry": "E (⊥ c)", "relative_intensity": 0, "raman_active": true, "kinetic_energy": "O 86%", "motion": "bends BO₃ groups"}, {"frequency_cm-1": 633, "symmetry": "A1", "relative_intensity": null, "raman_active": true, "kinetic_energy": "O 92%", "motion": "bends BO₃ groups"}, {"frequency_cm-1": 664, "symmetry": "E (⊥ c)", "relative_intensity": 2, "raman_active": true, "kinetic_energy": "O 82%, B 18%", "motion": "bends BO₃ groups"}, {"frequency_cm-1": 682, "symmetry": "A2 (∥ c)", "relative_intensity": 15, "raman_active": false, "kinetic_energy": "B 76%, O 24%", "motion": "bends BO₃ groups"}, {"frequency_cm-1": 731, "symmetry": "E (⊥ c)", "relative_intensity": 0, "raman_active": true, "kinetic_energy": "B 62%, O 37%", "motion": "bends BO₃ groups"}, {"frequency_cm-1": 737, "symmetry": "A2 (∥ c)", "relative_intensity": 3, "raman_active": false, "kinetic_energy": "B 72%, O 28%", "motion": "bends BO₃ groups"}, {"frequency_cm-1": 952, "symmetry": "A1", "relative_intensity": null, "raman_active": true, "kinetic_energy": "O 100%", "motion": "stretches B–O symmetrically"}, {"frequency_cm-1": 969, "symmetry": "E (⊥ c)", "relative_intensity": 0, "raman_active": true, "kinetic_energy": "O 99%", "motion": "stretches B–O symmetrically"}, {"frequency_cm-1": 988, "symmetry": "A1", "relative_intensity": null, "raman_active": true, "kinetic_energy": "O 99%", "motion": "stretches B–O symmetrically"}, {"frequency_cm-1": 1211, "symmetry": "E (⊥ c)", "relative_intensity": 100, "raman_active": true, "kinetic_energy": "B 75%, O 24%", "motion": "stretches B–O antisymmetrically"}, {"frequency_cm-1": 1234, "symmetry": "E (⊥ c)", "relative_intensity": 23, "raman_active": true, "kinetic_energy": "B 71%, O 28%", "motion": "stretches B–O antisymmetrically"}, {"frequency_cm-1": 1245, "symmetry": "A1", "relative_intensity": null, "raman_active": true, "kinetic_energy": "B 73%, O 26%", "motion": "stretches B–O antisymmetrically"}, {"frequency_cm-1": 1281, "symmetry": "A2 (∥ c)", "relative_intensity": 2, "raman_active": false, "kinetic_energy": "B 74%, O 26%", "motion": "stretches B–O antisymmetrically"}, {"frequency_cm-1": 1300, "symmetry": "E (⊥ c)", "relative_intensity": 52, "raman_active": true, "kinetic_energy": "B 73%, O 27%", "motion": "stretches B–O antisymmetrically"}]}, "structure": {"cell": {"a": 9.59, "c": 7.614}, "sites": [["Sm", "3a", 0, 0, 0], ["Fe", "9d", 0.4509, 0, 0], ["B", "3b", 0, 0, 0.5], ["B", "9e", 0.5517, 0, 0.5], ["O", "9e", 0.1437, 0, 0.5], ["O", "9e", 0.4083, 0, 0.5], ["O", "18f", 0.0241, 0.8119, 0.1835]], "relaxed_in": "r²SCAN+U (U = 2.5 eV on Fe)", "starting_structure": "a measured one from the Crystallography Open Database"}, "ground_state": {"method": "r²SCAN+U", "program": "our DFT code", "energy_above_hull_meV_per_atom": 16, "magnetic_order_without_4f_moments": "antiferromagnetic"}, "notes_on_the_results": {"notes": ["The Born charges, as means over directions and each element's atoms, are 4.03 for Sm, 3.83 for Fe, 2.51 for B and −2.13 for O. A line's dipole needn't follow from the mean Born charges, since their principal values run from 0.69 to 3.62 for B and from −3.25 to −1.09 for O.", "The remaining notes are on the crystal's structure and ground state.", "Learned potentials relaxed some other structures of this formula and put them higher, and DFT didn't calculate them, so one may still be lower."]}, "run_times": {"this_property": ["Our DFT code, r²SCAN+U finite-difference Γ-point phonons with their ground state (40 atoms, 50 k-points, spin-polarised): 47 min on 16 vCPUs (Intel Xeon).", "Our DFT code, r²SCAN+U single point with Berry-phase polarisation, 25 runs (40 atoms, 4×4×4 k-mesh, spin-polarised): 13 s to 2.3 min each on 16 vCPUs, summing to 36 min.", "Our DFT code, HSE06 single point (40 atoms, 3×3×3 k-mesh, spin-polarised): 3.2 min on 16 vCPUs (AMD EPYC).", "Our DFT code, HSE06 DFPT permittivity and Born charges with their ground state (40 atoms, 3×3×3 k-mesh, spin-polarised): 35 min on 32 vCPUs (Intel Xeon).", "Together these used 42 vCPU-hours."]}}